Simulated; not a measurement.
{"formula": "Zr3I2Br4", "space_group": "P3m1", "property": "refractive index and optical absorption", "method": {"name": "r²SCAN+rVV10 by independent particles, moved to HSE06's gap, without excitons, local fields, phonons or spin–orbit coupling", "program": "dft", "known_error": "In our tests on 54 crystals with direct gaps over 1.2 eV, it missed the refractive index measured below the gap by 3% on average, while Abbe numbers were about a quarter too high, and absorption near the edge was often only half the measured."}, "notes": ["Local fields would lower the index and the absorption most for light polarised perpendicular to its layers. In our tests on four layered semiconductors, that index less the one within the layers was 0.2 to 0.6 too high, so a large birefringence may be half the real one, and a small one many times too small or of the wrong sign. If p, d or f levels of I form a band edge, spin–orbit coupling mixes them, which can brighten a weak or forbidden transition, though not one that parity forbids, and can shrink the spread between polarisations.", "Coordinates of k are in the reciprocal axes of the conventional cell."], "caution": "Some of these results are doubtful; see the notes after them.", "values": {"refractive_index_at_long_wavelengths": 3.05, "electronic_permittivity": 9.5, "refractive_index_at_589_nm": 4.01, "refractive_index_at_589_nm_by_polarisation": {"across c": 4.8, "along c": 2.45}, "birefringence_at_long_wavelengths": 0.957, "birefringence_at_589_nm": 2.346, "abbe_number": null, "onset_of_direct_absorption_at_1_per_μm_eV": 1.61, "onset_above_band_gap_eV": 0.81, "onset_of_direct_absorption_at_10_per_μm_eV": 1.72, "direct_absorption_at_589_nm_per_μm": 32, "efficiency_of_an_ideal_solar_cell_0.5_μm_thick_by_direct_absorption_percent": 11.4}, "structure": {"cell": {"a": 3.628, "c": 21.727}, "sites": [["Zr", "1a", 0, 0, 0], ["Zr", "1a", 0, 0, 0.3557], ["Zr", "1b", "1/3", "2/3", 0.6688], ["I", "1b", "1/3", "2/3", 0.0926], ["I", "1b", "1/3", "2/3", 0.9074], ["Br", "1a", 0, 0, 0.5863], ["Br", "1a", 0, 0, 0.7514], ["Br", "1b", "1/3", "2/3", 0.2732], ["Br", "1b", "1/3", "2/3", 0.4382]], "relaxed_in": "r²SCAN+rVV10", "starting_structure": "a calculated one from the Alexandria database"}, "ground_state": {"method": "r²SCAN+rVV10", "program": "dft", "energy_above_hull_meV_per_atom": 41, "magnetic_order": "none"}, "notes_on_the_results": {"notes": ["Every transition is moved up by 0.34 eV, which makes the least direct gap 1.61 eV, as in HSE06. The band gap in HSE06 is 0.80 eV, and without phonons nothing is absorbed between the two.", "The transition across r²SCAN+rVV10's least direct gap, at a point near k = (0.15, 0.15, 0), is weak: its Kane energy 2|p|²/m is 0.64 eV, as a mean over polarisations (0.96 across c and 0.00 along c). The first transition at that point whose mean Kane energy is 1 eV or more lies 0.70 eV higher.", "Some polarisation reaches 1 per μm at 1.61 eV, and at 1.76 eV all of them do, a spread of 0.14 eV. By axis, it is first reached at 1.61 eV across c and 1.76 eV along c.", "Up to 9 eV, the mean ε₂, smoothed by 0.1 eV, has peaks of 17 at 2.3 eV and 8.6 at 7.4 eV.", "Light of 589 nm lies above the direct gap, so the index there is the real part of a complex one, which we haven't tested and which can change fast with the wavelength. The mean index doesn't rise from 656 nm to 486, where it is 4.28 and 2.50, so it has no Abbe number.", "The mean indices, the absorption, its onsets and the efficiency are from n and k averaged over the three principal polarisations, whose permittivities are the eigenvalues of the complex tensor. The electronic permittivity is the mean of those eigenvalues in the static limit, and so needn't be the mean index squared. At 589 nm the three polarisations have indices of 2.45, 4.80 and 4.80, and coefficients 4πk/λ of 6.2, 45 and 45 per μm. Where the polarisations differ much, a real film or powder can be far from their mean, depending on its grains' size and orientation.", "Sunlight (AM1.5G) offers 54.4 mA/cm² above the band gap of 0.80 eV, of which a film 500 nm thick on a mirror, with no reflection at its front, absorbs 24.9 by direct transitions. With only the radiative loss of a perfect absorber with that gap, a film's efficiency would be 11.4%. With so indirect a gap a real film also absorbs with a phonon's help, as silicon does, and could be far more efficient.", "Spin–orbit coupling, which is left out, narrows the least direct gap by 0.08 eV, and may move the onsets by as much.", "The onsets share the error of HSE06's gap. In our tests on 27 semiconductors to which it gave under 1 eV, HSE06 missed the measured gap by 0.2 eV on average.", "The remaining notes are on the crystal's structure and ground state.", "At its size, the gap in r²SCAN+rVV10 is typically 20 to 40% too narrow, by our tests, and can be under half the real one."]}, "run_times": {"this_property": ["HSE06 single point with band energies (9 atoms, 144 k-points, bands at 4 k-points): 1.7 min on 16 vCPUs (Intel Xeon).", "r²SCAN+rVV10 single point with independent-particle optics (9 atoms, 200 k-points, 109 bands, k·p interpolation between the k-points): 50 s on 4 vCPUs (Intel Xeon).", "r²SCAN+rVV10 single point with independent-particle optics (9 atoms, 200 k-points, 1 k-point for the optics, 30 empty bands): 35 s on 4 vCPUs (Intel Xeon).", "Together these used 33 vCPU-minutes."]}}